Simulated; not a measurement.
{"formula": "SrPuH2Cl8", "space_group": "C2/m", "property": "effective masses", "method": {"name": "r²SCAN+rVV10 without spin–orbit coupling or phonons, as the bare bands' conductivity masses, averaged over each edge's carriers at 300 K", "program": "The DFT code and BoltzTraP2 26.3.1"}, "notes": ["A carrier's mass is the harmonic mean over directions.", "The distance to the next band is the least at one k-point, among the states within 0.1 eV of the edge.", "A density-of-states mass is that of one band with both spins which would hold as many carriers.", "The moments are held in their order, which a real crystal may have lost at 300 K. Another order, even of nearly the same energy, can halve or double a heavy mass.", "Values are capped at 50 mₑ. A heavier mass is only rough, and the interpolation's noise can make it far too light.", "In reality an actinide's 5f bands are much changed by spin–orbit coupling and by correlation, which are left out, so the figures for any edge that is made of them are only a rough guide.", "Coordinates of k are in the reciprocal axes of the conventional cell.", "The remaining notes are on the crystal's structure and ground state.", "A partly filled 5f shell has several states in r²SCAN, and a calculation can end in one that is up to 0.1 eV per atom above the lowest, with another gap and another ranking of the magnetic orders.", "r²SCAN puts the filled 5f levels of plutonium too high and the empty ones too low, so the real gap may be much wider than r²SCAN's, as it was by 1.5 to 2 eV in our tests of three dioxides.", "r²SCAN+rVV10 can choose the wrong magnetic order, or give one to a crystal that really has none."], "caution": "Some of these results are doubtful; see the notes after them.", "structure": {"cell": {"a": 10.466, "b": 7.406, "c": 8.364, "beta": 93.69}, "sites": [["Sr", "2a", 0, 0, 0], ["Pu", "2c", 0, 0, 0.5], ["H", "4i", 0.2706, 0, 0.793], ["Cl", "4i", 0.2448, 0, 0.5477], ["Cl", "4i", 0.2835, 0, 0.9531], ["Cl", "8j", 0.0007, 0.2393, 0.7317]], "relaxed_in": "r²SCAN+rVV10", "starting_structure": "a calculated one from the Alexandria database"}, "values": {"electron_mass_mₑ": "over 50", "electron_masses_by_direction_mₑ": {"at 4° from the normal to the ab plane": "over 50", "along b": "over 50", "at 4° from a": "over 50"}, "electron_density_of_states_mass_mₑ": 18, "effective_density_of_conduction_states_at_300_K_per_cm3": 1.9e+21, "conduction_bottom_at": "zone-boundary point k = (0, 0, 0.5)", "distance_to_the_next_conduction_band_of_its_spin_eV": 0.35, "distance_to_the_conduction_bottom_of_the_other_spin_eV": 1.0, "hole_mass_mₑ": 8.3, "hole_masses_by_direction_mₑ": {"at 9° from [101]": 5.0, "at 3° from [10−1]": 11, "along b": 15}, "hole_density_of_states_mass_mₑ": 4.3, "effective_density_of_valence_states_at_300_K_per_cm3": 2.2e+20, "valence_top_at": "Γ", "distance_to_the_next_valence_band_of_its_spin_eV": 0.0, "distance_to_the_valence_top_of_the_other_spin_eV": 0.52}, "ground_state": {"method": "r²SCAN+rVV10", "program": "dft", "energy_above_hull_meV_per_atom": 55, "magnetic_order": "ferromagnetic", "kind_of_order_is_decided_in_this_method": false}, "notes_on_the_results": {"notes": ["Electrons, whose edge lies at the zone-boundary point k = (0, 0, 0.5): 68 mₑ at 4° from the normal to the ab plane, 370 along b and 510 at 4° from a, with a harmonic mean of 150. Their density-of-states mass, that of one band with both spins which would hold as many carriers as all their valleys do, is 17.7 mₑ. At the edge's own wavevector, the next band of its spin lies 0.46 eV higher. Among the states within 0.1 eV of the edge, that vertical distance falls to about 0.35 eV. The other spin's edge lies about 1.00 eV higher.", "HSE06 puts the conduction bottom at zone-boundary point k = (1, 0, −0.5), so the electrons' masses may differ from these.", "The gap of these bands, 1.19 eV, is well under HSE06's, 2.64, so their edges may be other states than the real ones, or have other shapes.", "The remaining notes are on the crystal's structure and ground state.", "The crystal's relaxation moved far from the starting structure.", "The crystal's relaxation began in space group P-1 with 12 atoms in the primitive cell, and ended within 0.03 Å of the higher symmetry of space group C2/m.", "The ground state's moments on plutonium are the spins alone, without the orbital moments that spin–orbit coupling brings. The real moments on plutonium, and their order, may be quite different, or they may vanish.", "The magnetic order is undecided, since the lowest states are too close to rank with confidence.", "The gap depends on the order: in r²SCAN+rVV10 and on the same k-points, another state, with opposed spins and no net moment, has a gap that is 0.05 eV wider."], "on_the_method": {"known_error": "We have no test on magnets or on bands as narrow as its electrons' and holes', whose masses depend strongly on the functional, and whose real carriers often hop as small polarons."}}, "run_times": {"this_property": ["r²SCAN+rVV10 single point with band energies, 4 runs (12 atoms, 144 k-points, spin-polarised): from 62 s (bands at 85 k-points) to 2.0 min (bands at 249 k-points) on 16 vCPUs, summing to 5.5 min.", "BoltzTraP2, band interpolation and Boltzmann transport (12 atoms, 7 bands, 294 irreducible k-points): 4 s on 4 vCPUs (AMD EPYC).", "Together these used 89 vCPU-minutes."]}}